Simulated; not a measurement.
{"formula": "K3Ca2TaO6", "space_group": "C2/m", "property": "band gap", "method": {"name": "HSE06, without phonons or spin–orbit coupling, but for the values that name the coupling", "program": "dft"}, "notes": ["HSE06's band edges were sought on its k-mesh, at points where the ground state's bands lie at or near their edges, and where its own levels pointed to a narrower gap. So a place that symmetry doesn't fix is usually taken from those bands, and is only rough.", "The change that spin–orbit coupling makes to the gap is from HSE06 made self-consistent with it.", "Coordinates of k are in the reciprocal axes of the conventional cell."], "structure": {"cell": {"a": 5.83, "b": 10.084, "c": 6.398, "beta": 107.72}, "sites": [["K", "2a", 0, 0, 0], ["K", "4g", 0, 0.3303, 0], ["Ca", "4h", 0, 0.1665, 0.5], ["Ta", "2d", 0, 0.5, 0.5], ["O", "4i", 0.2728, 0, 0.6847], ["O", "8j", 0.2063, 0.3552, 0.6841]], "relaxed_in": "r²SCAN", "starting_structure": "a calculated one from the Alexandria database"}, "values": {"band_gap_eV": 5.66, "gap_type": "indirect", "valence_top_at": "near k = (0.1, 1, 0.33)", "conduction_bottom_at": "zone-boundary point k = (0, 1, 0)", "least_direct_gap_eV": 5.7, "least_direct_gap_at": "zone-boundary point k = (0, 1, 0)", "band_gap_with_spin_orbit_eV": 5.66, "least_direct_gap_with_spin_orbit_eV": 5.69}, "ground_state": {"method": "r²SCAN", "program": "dft", "energy_above_hull_meV_per_atom": 0, "band_gap_eV": 4.56, "band_gap_with_spin_orbit_eV": 4.55, "magnetic_order": "none"}, "notes_on_the_results": {"on_the_method": {"known_error": "In our tests on 35 oxides of early transition metals to which it gave over 4 eV, HSE06's gap was always wider than the measured one, mostly an edge of absorption, by 1.0 eV on average."}}, "run_times": {"this_property": ["HSE06 single point with band energies, 2 runs (12 atoms): 6 s (30 k-points, bands at 6 k-points) and 6 s (3×3×3 k-mesh, bands at 2 k-points) on 16 vCPUs (AMD EPYC).", "HSE06+SOC single point with band energies (12 atoms, 3×3×3 k-mesh, bands at 2 k-points): 40 s on 16 vCPUs (AMD EPYC).", "Together these used 14 vCPU-minutes."]}}